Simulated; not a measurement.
{"series": "A free film of a compound in the phase monoclinic (P2₁/c) with (-111) faces, 6 layers of cations thick, at its crystal's own lattice, bare, doped with 1 × (1 Ce for the host's cation) in the cell", "what_changes": "the compound", "about": "These values are gathered from the members' own records, and the series may have further members that aren't given here. A pair of members is compared in the methods that have both. The methods disagree on it if two put it in opposite orders, each by more than any stated margin, and it's otherwise too close to tell if one is within that margin. Signs are counted likewise. A percentage is null where the mean size is within the margin. Agreement between methods doesn't show that they're right.", "quantities": [{"quantity": "the segregation energy from the middle to the top layer, in eV for each atom of the first-named dopant", "methods_and_checks": ["Single points, in VASP unless another code is named, on r²SCAN+rVV10 structures that the learned potential PET-MAD searched, at 0 K with static nuclei. One-shot HSE06 is HSE06's energy and levels on r²SCAN+rVV10's orbitals, without self-consistency. Each member is in the lowest form that was found to keep its phase and its dopants' depth, and their sites in those needn't be alike. r²SCAN+rVV10's segregation energies, against 4 estimated from annealed surfaces (Y in ZrO2 and Al2O3, Ca in MgO and Mg in Al2O3): 143% off on average (our mark is 50%), and 3 are too large in size; 4 of 4 have the right sign. This missed our marks. Their trends across dopants, and the solution energies, are unchecked. A search with twice the effort, from another seed, found a lower form, by over 0.05 eV a cell, in 3 of 35 of the dopants' depths that keep their phase. The largest gain was 1.05 eV a cell, or 70% of their mean solution energy."], "members": [{"member": "HfO2", "r²SCAN+rVV10": -1.211, "r²SCAN": -1.218, "PBEsol": -1.092, "LDA": -1.108, "one-shot HSE06": -1.153}, {"member": "ZrO2", "r²SCAN+rVV10": -0.925, "r²SCAN": -0.936, "PBEsol": -0.873, "LDA": -0.892, "one-shot HSE06": -0.919}, {"member": "Hf0.5Zr0.5O2", "r²SCAN+rVV10": -1.08, "r²SCAN": -1.097, "PBEsol": -1.0, "LDA": -1.009, "one-shot HSE06": -1.069}], "agreement": {"margin": 0.03, "all methods": {"on_each_member's_sign": {"agree": 3, "disagree": 0}, "on_each_pair's_order": {"agree": 3, "disagree": 0}}, "r²SCAN against r²SCAN+rVV10": {"on_each_member's_sign": {"agree": 3, "disagree": 0}, "on_each_pair's_order": {"agree": 3, "disagree": 0}, "mean_difference": -0.0117, "mean_absolute_difference_as_percent_of_the_mean_size": 1.1, "mean_absolute_difference_in_changes_between_members_as_percent_of_their_mean_size": 3.5}, "PBEsol against r²SCAN+rVV10": {"on_each_member's_sign": {"agree": 3, "disagree": 0}, "on_each_pair's_order": {"agree": 3, "disagree": 0}, "mean_difference": 0.0837, "mean_absolute_difference_as_percent_of_the_mean_size": 7.8, "mean_absolute_difference_in_changes_between_members_as_percent_of_their_mean_size": 23.4}, "LDA against r²SCAN+rVV10": {"on_each_member's_sign": {"agree": 3, "disagree": 0}, "on_each_pair's_order": {"agree": 3, "disagree": 0}, "mean_difference": 0.069, "mean_absolute_difference_as_percent_of_the_mean_size": 6.4, "mean_absolute_difference_in_changes_between_members_as_percent_of_their_mean_size": 24.5}, "one-shot HSE06 against r²SCAN+rVV10": {"on_each_member's_sign": {"agree": 3, "disagree": 0}, "on_each_pair's_order": {"agree": 3, "disagree": 0}, "mean_difference": 0.025, "mean_absolute_difference_as_percent_of_the_mean_size": 2.3, "mean_absolute_difference_in_changes_between_members_as_percent_of_their_mean_size": 18.2}}}, {"quantity": "the segregation energy from the middle to the second layer, in eV for each atom of the first-named dopant", "methods_and_checks": ["Single points, in VASP unless another code is named, on r²SCAN+rVV10 structures that the learned potential PET-MAD searched, at 0 K with static nuclei. One-shot HSE06 is HSE06's energy and levels on r²SCAN+rVV10's orbitals, without self-consistency. Each member is in the lowest form that was found to keep its phase and its dopants' depth, and their sites in those needn't be alike. r²SCAN+rVV10's segregation energies, against 4 estimated from annealed surfaces (Y in ZrO2 and Al2O3, Ca in MgO and Mg in Al2O3): 143% off on average (our mark is 50%), and 3 are too large in size; 4 of 4 have the right sign. This missed our marks. Their trends across dopants, and the solution energies, are unchecked. A search with twice the effort, from another seed, found a lower form, by over 0.05 eV a cell, in 3 of 35 of the dopants' depths that keep their phase. The largest gain was 1.05 eV a cell, or 70% of their mean solution energy."], "members": [{"member": "HfO2", "r²SCAN+rVV10": -0.029, "r²SCAN": -0.04, "PBEsol": -0.027, "LDA": -0.01, "one-shot HSE06": -0.043}, {"member": "ZrO2", "r²SCAN+rVV10": -0.03, "r²SCAN": -0.026, "PBEsol": -0.035, "LDA": -0.04, "one-shot HSE06": -0.018}, {"member": "Hf0.5Zr0.5O2", "r²SCAN+rVV10": -0.029, "r²SCAN": -0.038, "PBEsol": -0.043, "LDA": -0.038, "one-shot HSE06": -0.042}], "agreement": {"margin": 0.03, "all methods": {"on_each_member's_sign": {"agree": 0, "disagree": 0, "too_close_to_tell": 3}, "on_each_pair's_order": {"agree": 0, "disagree": 0, "too_close_to_tell": 3}}, "r²SCAN against r²SCAN+rVV10": {"on_each_member's_sign": {"agree": 0, "disagree": 0, "too_close_to_tell": 3}, "on_each_pair's_order": {"agree": 0, "disagree": 0, "too_close_to_tell": 3}, "mean_difference": -0.00533, "mean_absolute_difference_as_percent_of_the_mean_size": null, "mean_absolute_difference_in_changes_between_members_as_percent_of_their_mean_size": null}, "PBEsol against r²SCAN+rVV10": {"on_each_member's_sign": {"agree": 0, "disagree": 0, "too_close_to_tell": 3}, "on_each_pair's_order": {"agree": 0, "disagree": 0, "too_close_to_tell": 3}, "mean_difference": -0.00567, "mean_absolute_difference_as_percent_of_the_mean_size": null, "mean_absolute_difference_in_changes_between_members_as_percent_of_their_mean_size": null}, "LDA against r²SCAN+rVV10": {"on_each_member's_sign": {"agree": 0, "disagree": 0, "too_close_to_tell": 3}, "on_each_pair's_order": {"agree": 0, "disagree": 0, "too_close_to_tell": 3}, "mean_difference": 0.0, "mean_absolute_difference_as_percent_of_the_mean_size": null, "mean_absolute_difference_in_changes_between_members_as_percent_of_their_mean_size": null}, "one-shot HSE06 against r²SCAN+rVV10": {"on_each_member's_sign": {"agree": 0, "disagree": 0, "too_close_to_tell": 3}, "on_each_pair's_order": {"agree": 0, "disagree": 0, "too_close_to_tell": 3}, "mean_difference": -0.005, "mean_absolute_difference_as_percent_of_the_mean_size": null, "mean_absolute_difference_in_changes_between_members_as_percent_of_their_mean_size": null}}}, {"quantity": "the segregation energy from the second to the top layer, in eV for each atom of the first-named dopant", "methods_and_checks": ["Single points, in VASP unless another code is named, on r²SCAN+rVV10 structures that the learned potential PET-MAD searched, at 0 K with static nuclei. One-shot HSE06 is HSE06's energy and levels on r²SCAN+rVV10's orbitals, without self-consistency. Each member is in the lowest form that was found to keep its phase and its dopants' depth, and their sites in those needn't be alike. r²SCAN+rVV10's segregation energies, against 4 estimated from annealed surfaces (Y in ZrO2 and Al2O3, Ca in MgO and Mg in Al2O3): 143% off on average (our mark is 50%), and 3 are too large in size; 4 of 4 have the right sign. This missed our marks. Their trends across dopants, and the solution energies, are unchecked. A search with twice the effort, from another seed, found a lower form, by over 0.05 eV a cell, in 3 of 35 of the dopants' depths that keep their phase. The largest gain was 1.05 eV a cell, or 70% of their mean solution energy."], "members": [{"member": "HfO2", "r²SCAN+rVV10": -1.182, "r²SCAN": -1.178, "PBEsol": -1.065, "LDA": -1.098, "one-shot HSE06": -1.11}, {"member": "ZrO2", "r²SCAN+rVV10": -0.895, "r²SCAN": -0.91, "PBEsol": -0.838, "LDA": -0.852, "one-shot HSE06": -0.901}, {"member": "Hf0.5Zr0.5O2", "r²SCAN+rVV10": -1.051, "r²SCAN": -1.059, "PBEsol": -0.957, "LDA": -0.971, "one-shot HSE06": -1.027}], "agreement": {"margin": 0.03, "all methods": {"on_each_member's_sign": {"agree": 3, "disagree": 0}, "on_each_pair's_order": {"agree": 3, "disagree": 0}}, "r²SCAN against r²SCAN+rVV10": {"on_each_member's_sign": {"agree": 3, "disagree": 0}, "on_each_pair's_order": {"agree": 3, "disagree": 0}, "mean_difference": -0.00633, "mean_absolute_difference_as_percent_of_the_mean_size": 0.9, "mean_absolute_difference_in_changes_between_members_as_percent_of_their_mean_size": 6.6}, "PBEsol against r²SCAN+rVV10": {"on_each_member's_sign": {"agree": 3, "disagree": 0}, "on_each_pair's_order": {"agree": 3, "disagree": 0}, "mean_difference": 0.0893, "mean_absolute_difference_as_percent_of_the_mean_size": 8.6, "mean_absolute_difference_in_changes_between_members_as_percent_of_their_mean_size": 20.9}, "LDA against r²SCAN+rVV10": {"on_each_member's_sign": {"agree": 3, "disagree": 0}, "on_each_pair's_order": {"agree": 3, "disagree": 0}, "mean_difference": 0.069, "mean_absolute_difference_as_percent_of_the_mean_size": 6.6, "mean_absolute_difference_in_changes_between_members_as_percent_of_their_mean_size": 14.3}, "one-shot HSE06 against r²SCAN+rVV10": {"on_each_member's_sign": {"agree": 3, "disagree": 0}, "on_each_pair's_order": {"agree": 3, "disagree": 0}, "mean_difference": 0.03, "mean_absolute_difference_as_percent_of_the_mean_size": 3.3, "mean_absolute_difference_in_changes_between_members_as_percent_of_their_mean_size": 27.2}}}, {"quantity": "the solution energy in the middle, against the dopants' and the host's own compounds, in eV for each atom of the first-named dopant", "methods_and_checks": ["Single points, in VASP unless another code is named, on r²SCAN+rVV10 structures that the learned potential PET-MAD searched, at 0 K with static nuclei. One-shot HSE06 is HSE06's energy and levels on r²SCAN+rVV10's orbitals, without self-consistency. Each member is in the lowest form that was found to keep its phase and its dopants' depth, and their sites in those needn't be alike. r²SCAN+rVV10's segregation energies, against 4 estimated from annealed surfaces (Y in ZrO2 and Al2O3, Ca in MgO and Mg in Al2O3): 143% off on average (our mark is 50%), and 3 are too large in size; 4 of 4 have the right sign. This missed our marks. Their trends across dopants, and the solution energies, are unchecked. A search with twice the effort, from another seed, found a lower form, by over 0.05 eV a cell, in 3 of 35 of the dopants' depths that keep their phase. The largest gain was 1.05 eV a cell, or 70% of their mean solution energy."], "members": [{"member": "HfO2", "r²SCAN+rVV10": 1.009, "r²SCAN": 1.01, "PBEsol": 0.918, "LDA": 0.891, "one-shot HSE06": 0.871}, {"member": "ZrO2", "r²SCAN+rVV10": 0.845, "r²SCAN": 0.843, "PBEsol": 0.762, "LDA": 0.745, "one-shot HSE06": 0.711}, {"member": "Hf0.5Zr0.5O2", "r²SCAN+rVV10": 0.909, "r²SCAN": 0.921, "PBEsol": 0.833, "LDA": 0.8, "one-shot HSE06": 0.798}], "agreement": {"margin": 0.03, "all methods": {"on_each_member's_sign": {"agree": 3, "disagree": 0}, "on_each_pair's_order": {"agree": 3, "disagree": 0}}, "r²SCAN against r²SCAN+rVV10": {"on_each_member's_sign": {"agree": 3, "disagree": 0}, "on_each_pair's_order": {"agree": 3, "disagree": 0}, "mean_difference": 0.00367, "mean_absolute_difference_as_percent_of_the_mean_size": 0.5, "mean_absolute_difference_in_changes_between_members_as_percent_of_their_mean_size": 8.5}, "PBEsol against r²SCAN+rVV10": {"on_each_member's_sign": {"agree": 3, "disagree": 0}, "on_each_pair's_order": {"agree": 3, "disagree": 0}, "mean_difference": -0.0833, "mean_absolute_difference_as_percent_of_the_mean_size": 9.0, "mean_absolute_difference_in_changes_between_members_as_percent_of_their_mean_size": 9.1}, "LDA against r²SCAN+rVV10": {"on_each_member's_sign": {"agree": 3, "disagree": 0}, "on_each_pair's_order": {"agree": 3, "disagree": 0}, "mean_difference": -0.109, "mean_absolute_difference_as_percent_of_the_mean_size": 11.8, "mean_absolute_difference_in_changes_between_members_as_percent_of_their_mean_size": 11.0}, "one-shot HSE06 against r²SCAN+rVV10": {"on_each_member's_sign": {"agree": 3, "disagree": 0}, "on_each_pair's_order": {"agree": 3, "disagree": 0}, "mean_difference": -0.128, "mean_absolute_difference_as_percent_of_the_mean_size": 13.9, "mean_absolute_difference_in_changes_between_members_as_percent_of_their_mean_size": 16.5}}}, {"quantity": "the solution energy in the top layer, against the dopants' and the host's own compounds, in eV for each atom of the first-named dopant", "methods_and_checks": ["Single points, in VASP unless another code is named, on r²SCAN+rVV10 structures that the learned potential PET-MAD searched, at 0 K with static nuclei. One-shot HSE06 is HSE06's energy and levels on r²SCAN+rVV10's orbitals, without self-consistency. Each member is in the lowest form that was found to keep its phase and its dopants' depth, and their sites in those needn't be alike. r²SCAN+rVV10's segregation energies, against 4 estimated from annealed surfaces (Y in ZrO2 and Al2O3, Ca in MgO and Mg in Al2O3): 143% off on average (our mark is 50%), and 3 are too large in size; 4 of 4 have the right sign. This missed our marks. Their trends across dopants, and the solution energies, are unchecked. A search with twice the effort, from another seed, found a lower form, by over 0.05 eV a cell, in 3 of 35 of the dopants' depths that keep their phase. The largest gain was 1.05 eV a cell, or 70% of their mean solution energy."], "members": [{"member": "HfO2", "r²SCAN+rVV10": -0.202, "r²SCAN": -0.207, "PBEsol": -0.174, "LDA": -0.218, "one-shot HSE06": -0.282}, {"member": "ZrO2", "r²SCAN+rVV10": -0.081, "r²SCAN": -0.094, "PBEsol": -0.111, "LDA": -0.146, "one-shot HSE06": -0.209}, {"member": "Hf0.5Zr0.5O2", "r²SCAN+rVV10": -0.171, "r²SCAN": -0.176, "PBEsol": -0.167, "LDA": -0.209, "one-shot HSE06": -0.271}], "agreement": {"margin": 0.03, "all methods": {"on_each_member's_sign": {"agree": 3, "disagree": 0}, "on_each_pair's_order": {"agree": 2, "disagree": 0, "too_close_to_tell": 1}}, "r²SCAN against r²SCAN+rVV10": {"on_each_member's_sign": {"agree": 3, "disagree": 0}, "on_each_pair's_order": {"agree": 3, "disagree": 0}, "mean_difference": -0.00767, "mean_absolute_difference_as_percent_of_the_mean_size": 5.1, "mean_absolute_difference_in_changes_between_members_as_percent_of_their_mean_size": 6.6}, "PBEsol against r²SCAN+rVV10": {"on_each_member's_sign": {"agree": 3, "disagree": 0}, "on_each_pair's_order": {"agree": 2, "disagree": 0, "too_close_to_tell": 1}, "mean_difference": 0.000667, "mean_absolute_difference_as_percent_of_the_mean_size": 13.7, "mean_absolute_difference_in_changes_between_members_as_percent_of_their_mean_size": 47.9}, "LDA against r²SCAN+rVV10": {"on_each_member's_sign": {"agree": 3, "disagree": 0}, "on_each_pair's_order": {"agree": 2, "disagree": 0, "too_close_to_tell": 1}, "mean_difference": -0.0397, "mean_absolute_difference_as_percent_of_the_mean_size": 26.2, "mean_absolute_difference_in_changes_between_members_as_percent_of_their_mean_size": 40.5}, "one-shot HSE06 against r²SCAN+rVV10": {"on_each_member's_sign": {"agree": 3, "disagree": 0}, "on_each_pair's_order": {"agree": 2, "disagree": 0, "too_close_to_tell": 1}, "mean_difference": -0.103, "mean_absolute_difference_as_percent_of_the_mean_size": 67.8, "mean_absolute_difference_in_changes_between_members_as_percent_of_their_mean_size": 39.7}}}, {"quantity": "the change in the top's vacuum level over the bottom's, with the dopants in the top layer, in eV", "methods_and_checks": ["Single points, in VASP unless another code is named, on r²SCAN+rVV10 structures that the learned potential PET-MAD searched, at 0 K with static nuclei. One-shot HSE06 is HSE06's energy and levels on r²SCAN+rVV10's orbitals, without self-consistency. Each member is in the lowest form that was found to keep its phase and its dopants' depth, and their sites in those needn't be alike. It hasn't been checked against measurements. A search with twice the effort, from another seed, found a lower form, by over 0.05 eV a cell, in 3 of 35 of the dopants' depths that keep their phase. The largest gain was 1.05 eV a cell, or 70% of their mean solution energy. A doped film often has several nearly tied forms, and which is lowest can change the vacuum's step by 1 eV, or as much as its whole size."], "members": [{"member": "HfO2", "r²SCAN+rVV10": -0.5, "r²SCAN": -0.5, "PBEsol": -0.48, "LDA": -0.49}, {"member": "ZrO2", "r²SCAN+rVV10": -0.38, "r²SCAN": -0.38, "PBEsol": -0.36, "LDA": -0.37}, {"member": "Hf0.5Zr0.5O2", "r²SCAN+rVV10": -0.43, "r²SCAN": -0.43, "PBEsol": -0.41, "LDA": -0.42}], "agreement": {"margin": 0.05, "all methods": {"on_each_member's_sign": {"agree": 3, "disagree": 0}, "on_each_pair's_order": {"agree": 2, "disagree": 0, "too_close_to_tell": 1}}, "r²SCAN against r²SCAN+rVV10": {"on_each_member's_sign": {"agree": 3, "disagree": 0}, "on_each_pair's_order": {"agree": 2, "disagree": 0, "too_close_to_tell": 1}, "mean_difference": 0.0, "mean_absolute_difference_as_percent_of_the_mean_size": 0.0, "mean_absolute_difference_in_changes_between_members_as_percent_of_their_mean_size": 0.0}, "PBEsol against r²SCAN+rVV10": {"on_each_member's_sign": {"agree": 3, "disagree": 0}, "on_each_pair's_order": {"agree": 2, "disagree": 0, "too_close_to_tell": 1}, "mean_difference": 0.02, "mean_absolute_difference_as_percent_of_the_mean_size": 4.6, "mean_absolute_difference_in_changes_between_members_as_percent_of_their_mean_size": 0.0}, "LDA against r²SCAN+rVV10": {"on_each_member's_sign": {"agree": 3, "disagree": 0}, "on_each_pair's_order": {"agree": 2, "disagree": 0, "too_close_to_tell": 1}, "mean_difference": 0.01, "mean_absolute_difference_as_percent_of_the_mean_size": 2.3, "mean_absolute_difference_in_changes_between_members_as_percent_of_their_mean_size": 0.0}}}]}